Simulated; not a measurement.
{"series": "On the (110) face of a rutile difluoride, SiBr₄ hands one Br to a metal atom, and leaves with one of the surface's halogen atoms", "what_changes": "the compound", "about": "These values are gathered from the members' own records, and the series may have further members that aren't given here. A pair of members is compared in the methods that have both. The methods disagree on it if two put it in opposite orders, each by more than any stated margin, and it's otherwise too close to tell if one is within that margin. Signs are counted likewise. A percentage is null where the mean size is within the margin. Agreement between methods doesn't show that they're right.", "quantities": [{"quantity": "the barrier from the lowest earlier minimum on the surface to the saddle, in eV", "methods_and_checks": ["A model of a step in thermal atomic layer etching. Materials and reagents are varied systematically, so this pair needn't be a known or workable etch. A star marks what is bound to the surface. Each gas is the one written molecule, though some would condense or form dimers, as those of Al and Ga do strongly. Plane-wave PAW DFT on slabs in the DFT code, with no zero-point terms. A learned potential proposed the structures, r²SCAN+rVV10 converged them, and any other method is a single point on those. This sort missed our check against the temperatures at which chlorosilanes begin to exchange Cl for F on fluoride powders, which tests only an order. Over 14 cases, the path's highest point over the free reagent in r²SCAN+rVV10 put 16 of 22 like pairs (73%) in the measured order, where the mark was 75% and chance gives 50%. No other reagent or sort of surface was tested. Si(CH₃)₄, which doesn't react, lay above SiCl₄ on 5 of the 5 fluorides that have both values, where the mark was 5 of 6. No single step's measured barrier was found. RPBE has no dispersion term, so can put a state that dispersion binds, as it does a large adsorbed molecule, far too high. The methods' agreement is therefore also counted without it. A search with twice the effort and another seed led DFT to a highest saddle or a product over 0.1 eV lower in 8 of 28 repeated cases (by up to 1.19 eV), and to another sort of outcome in 3. On bare oxides alone, it found a lower one in 4 of 7. "], "members": [{"member": "MgF₂", "note": "F* + SiBr₄ → Br* + SiFBr₃. Si goes to a bridging F that isn't bonded to that Mg atom. Once the gas had left, the ligand moved to another atom.", "r²SCAN+rVV10": 0.68, "HSE06-D3(BJ)": 0.7, "rev-vdW-DF2": 0.65, "RPBE": 0.8, "ωB97M-V": 0.66}, {"member": "ZnF₂", "note": "F* + SiBr₄ → Br* + SiFBr₃. Si goes to a bridging F that isn't bonded to that Zn atom.", "r²SCAN+rVV10": 0.7, "HSE06-D3(BJ)": 0.69, "rev-vdW-DF2": 0.63, "RPBE": 0.69, "ωB97M-V": 0.63}], "agreement": {"margin": 0.03, "all methods but RPBE": {"on_each_member's_sign": {"agree": 2, "disagree": 0}, "on_each_pair's_order": {"agree": 0, "disagree": 0, "too_close_to_tell": 1}}, "all methods": {"on_each_member's_sign": {"agree": 2, "disagree": 0}, "on_each_pair's_order": {"agree": 0, "disagree": 0, "too_close_to_tell": 1}}, "HSE06-D3(BJ) against r²SCAN+rVV10": {"on_each_member's_sign": {"agree": 2, "disagree": 0}, "on_each_pair's_order": {"agree": 0, "disagree": 0, "too_close_to_tell": 1}, "mean_difference": 0.005, "mean_absolute_difference_as_percent_of_the_mean_size": 2.2, "mean_absolute_difference_in_changes_between_members_as_percent_of_their_mean_size": null}, "rev-vdW-DF2 against r²SCAN+rVV10": {"on_each_member's_sign": {"agree": 2, "disagree": 0}, "on_each_pair's_order": {"agree": 0, "disagree": 0, "too_close_to_tell": 1}, "mean_difference": -0.05, "mean_absolute_difference_as_percent_of_the_mean_size": 7.2, "mean_absolute_difference_in_changes_between_members_as_percent_of_their_mean_size": null}, "ωB97M-V against r²SCAN+rVV10": {"on_each_member's_sign": {"agree": 2, "disagree": 0}, "on_each_pair's_order": {"agree": 0, "disagree": 0, "too_close_to_tell": 1}, "mean_difference": -0.045, "mean_absolute_difference_as_percent_of_the_mean_size": 6.5, "mean_absolute_difference_in_changes_between_members_as_percent_of_their_mean_size": null}, "RPBE against r²SCAN+rVV10": {"on_each_member's_sign": {"agree": 2, "disagree": 0}, "on_each_pair's_order": {"agree": 0, "disagree": 0, "too_close_to_tell": 1}, "mean_difference": 0.055, "mean_absolute_difference_as_percent_of_the_mean_size": 9.4, "mean_absolute_difference_in_changes_between_members_as_percent_of_their_mean_size": null}}}, {"quantity": "the largest rise on the whole way from the reactants to the products, any desorption included, in eV", "methods_and_checks": ["A model of a step in thermal atomic layer etching. Materials and reagents are varied systematically, so this pair needn't be a known or workable etch. A star marks what is bound to the surface. Each gas is the one written molecule, though some would condense or form dimers, as those of Al and Ga do strongly. Plane-wave PAW DFT on slabs in the DFT code, with no zero-point terms. A learned potential proposed the structures, r²SCAN+rVV10 converged them, and any other method is a single point on those. This sort missed our check against the temperatures at which chlorosilanes begin to exchange Cl for F on fluoride powders, which tests only an order. Over 14 cases, the path's highest point over the free reagent in r²SCAN+rVV10 put 16 of 22 like pairs (73%) in the measured order, where the mark was 75% and chance gives 50%. No other reagent or sort of surface was tested. Si(CH₃)₄, which doesn't react, lay above SiCl₄ on 5 of the 5 fluorides that have both values, where the mark was 5 of 6. No single step's measured barrier was found. RPBE has no dispersion term, so can put a state that dispersion binds, as it does a large adsorbed molecule, far too high. The methods' agreement is therefore also counted without it. A search with twice the effort and another seed led DFT to a highest saddle or a product over 0.1 eV lower in 8 of 28 repeated cases (by up to 1.19 eV), and to another sort of outcome in 3. On bare oxides alone, it found a lower one in 4 of 7. "], "members": [{"member": "MgF₂", "note": "F* + SiBr₄ → Br* + SiFBr₃. Si goes to a bridging F that isn't bonded to that Mg atom. Once the gas had left, the ligand moved to another atom. In r²SCAN+rVV10 it is the leaving molecule's desorption (with any later settling of the surface), after the exchange, from the most strongly bound state that a separate search found, into which no path was calculated. Along the path alone it's 0.68 eV.", "r²SCAN+rVV10": 1.01, "HSE06-D3(BJ)": 1.12, "rev-vdW-DF2": 0.83, "RPBE": 1.05, "ωB97M-V": 1.0}, {"member": "ZnF₂", "note": "F* + SiBr₄ → Br* + SiFBr₃. Si goes to a bridging F that isn't bonded to that Zn atom. In r²SCAN+rVV10 it is the leaving molecule's desorption (with any later settling of the surface), after the exchange, from the most strongly bound state that a separate search found, into which no path was calculated. Along the path alone it's 0.70 eV.", "r²SCAN+rVV10": 0.9, "HSE06-D3(BJ)": 0.86, "rev-vdW-DF2": 0.65, "RPBE": 1.05, "ωB97M-V": 0.84}], "agreement": {"margin": 0.03, "all methods but RPBE": {"on_each_member's_sign": {"agree": 2, "disagree": 0}, "on_each_pair's_order": {"agree": 1, "disagree": 0}}, "all methods": {"on_each_member's_sign": {"agree": 2, "disagree": 0}, "on_each_pair's_order": {"agree": 0, "disagree": 0, "too_close_to_tell": 1}}, "HSE06-D3(BJ) against r²SCAN+rVV10": {"on_each_member's_sign": {"agree": 2, "disagree": 0}, "on_each_pair's_order": {"agree": 1, "disagree": 0}, "mean_difference": 0.035, "mean_absolute_difference_as_percent_of_the_mean_size": 7.9, "mean_absolute_difference_in_changes_between_members_as_percent_of_their_mean_size": 136.4}, "rev-vdW-DF2 against r²SCAN+rVV10": {"on_each_member's_sign": {"agree": 2, "disagree": 0}, "on_each_pair's_order": {"agree": 1, "disagree": 0}, "mean_difference": -0.215, "mean_absolute_difference_as_percent_of_the_mean_size": 22.5, "mean_absolute_difference_in_changes_between_members_as_percent_of_their_mean_size": 63.6}, "ωB97M-V against r²SCAN+rVV10": {"on_each_member's_sign": {"agree": 2, "disagree": 0}, "on_each_pair's_order": {"agree": 1, "disagree": 0}, "mean_difference": -0.035, "mean_absolute_difference_as_percent_of_the_mean_size": 3.7, "mean_absolute_difference_in_changes_between_members_as_percent_of_their_mean_size": 45.5}, "RPBE against r²SCAN+rVV10": {"on_each_member's_sign": {"agree": 2, "disagree": 0}, "on_each_pair's_order": {"agree": 0, "disagree": 0, "too_close_to_tell": 1}, "mean_difference": 0.095, "mean_absolute_difference_as_percent_of_the_mean_size": 9.9, "mean_absolute_difference_in_changes_between_members_as_percent_of_their_mean_size": 100.0}}}, {"quantity": "the saddle's energy from the gas, in eV", "methods_and_checks": ["A model of a step in thermal atomic layer etching. Materials and reagents are varied systematically, so this pair needn't be a known or workable etch. A star marks what is bound to the surface. Each gas is the one written molecule, though some would condense or form dimers, as those of Al and Ga do strongly. Plane-wave PAW DFT on slabs in the DFT code, with no zero-point terms. A learned potential proposed the structures, r²SCAN+rVV10 converged them, and any other method is a single point on those. This sort missed our check against the temperatures at which chlorosilanes begin to exchange Cl for F on fluoride powders, which tests only an order. Over 14 cases, the path's highest point over the free reagent in r²SCAN+rVV10 put 16 of 22 like pairs (73%) in the measured order, where the mark was 75% and chance gives 50%. No other reagent or sort of surface was tested. Si(CH₃)₄, which doesn't react, lay above SiCl₄ on 5 of the 5 fluorides that have both values, where the mark was 5 of 6. No single step's measured barrier was found. RPBE has no dispersion term, so can put a state that dispersion binds, as it does a large adsorbed molecule, far too high. The methods' agreement is therefore also counted without it. A search with twice the effort and another seed led DFT to a highest saddle or a product over 0.1 eV lower in 8 of 28 repeated cases (by up to 1.19 eV), and to another sort of outcome in 3. On bare oxides alone, it found a lower one in 4 of 7. "], "members": [{"member": "MgF₂", "note": "F* + SiBr₄ → Br* + SiFBr₃. Si goes to a bridging F that isn't bonded to that Mg atom. Once the gas had left, the ligand moved to another atom.", "r²SCAN+rVV10": -0.09, "HSE06-D3(BJ)": -0.22, "rev-vdW-DF2": 0.05, "RPBE": 1.05, "ωB97M-V": -0.1}, {"member": "ZnF₂", "note": "F* + SiBr₄ → Br* + SiFBr₃. Si goes to a bridging F that isn't bonded to that Zn atom.", "r²SCAN+rVV10": -0.25, "HSE06-D3(BJ)": -0.23, "rev-vdW-DF2": -0.08, "RPBE": 1.05, "ωB97M-V": -0.23}], "agreement": {"margin": 0.03, "all methods but RPBE": {"on_each_member's_sign": {"agree": 1, "disagree": 1}, "on_each_pair's_order": {"agree": 0, "disagree": 0, "too_close_to_tell": 1}}, "all methods": {"on_each_member's_sign": {"agree": 0, "disagree": 2}, "on_each_pair's_order": {"agree": 0, "disagree": 0, "too_close_to_tell": 1}}, "HSE06-D3(BJ) against r²SCAN+rVV10": {"on_each_member's_sign": {"agree": 2, "disagree": 0}, "on_each_pair's_order": {"agree": 0, "disagree": 0, "too_close_to_tell": 1}, "mean_difference": -0.055, "mean_absolute_difference_as_percent_of_the_mean_size": 44.1, "mean_absolute_difference_in_changes_between_members_as_percent_of_their_mean_size": 93.8}, "rev-vdW-DF2 against r²SCAN+rVV10": {"on_each_member's_sign": {"agree": 1, "disagree": 1}, "on_each_pair's_order": {"agree": 1, "disagree": 0}, "mean_difference": 0.155, "mean_absolute_difference_as_percent_of_the_mean_size": 91.2, "mean_absolute_difference_in_changes_between_members_as_percent_of_their_mean_size": 18.7}, "ωB97M-V against r²SCAN+rVV10": {"on_each_member's_sign": {"agree": 2, "disagree": 0}, "on_each_pair's_order": {"agree": 1, "disagree": 0}, "mean_difference": 0.005, "mean_absolute_difference_as_percent_of_the_mean_size": 8.8, "mean_absolute_difference_in_changes_between_members_as_percent_of_their_mean_size": 18.8}, "RPBE against r²SCAN+rVV10": {"on_each_member's_sign": {"agree": 0, "disagree": 2}, "on_each_pair's_order": {"agree": 0, "disagree": 0, "too_close_to_tell": 1}, "mean_difference": 1.22, "mean_absolute_difference_as_percent_of_the_mean_size": 717.6, "mean_absolute_difference_in_changes_between_members_as_percent_of_their_mean_size": 100.0}}}, {"quantity": "the adsorption energy, in eV", "methods_and_checks": ["A model of a step in thermal atomic layer etching. Materials and reagents are varied systematically, so this pair needn't be a known or workable etch. A star marks what is bound to the surface. Each gas is the one written molecule, though some would condense or form dimers, as those of Al and Ga do strongly. Plane-wave PAW DFT on slabs in the DFT code, with no zero-point terms. A learned potential proposed the structures, r²SCAN+rVV10 converged them, and any other method is a single point on those. This sort missed our check against the temperatures at which chlorosilanes begin to exchange Cl for F on fluoride powders, which tests only an order. Over 14 cases, the path's highest point over the free reagent in r²SCAN+rVV10 put 16 of 22 like pairs (73%) in the measured order, where the mark was 75% and chance gives 50%. No other reagent or sort of surface was tested. Si(CH₃)₄, which doesn't react, lay above SiCl₄ on 5 of the 5 fluorides that have both values, where the mark was 5 of 6. No single step's measured barrier was found. RPBE has no dispersion term, so can put a state that dispersion binds, as it does a large adsorbed molecule, far too high. The methods' agreement is therefore also counted without it. A search with twice the effort and another seed led DFT to a highest saddle or a product over 0.1 eV lower in 8 of 28 repeated cases (by up to 1.19 eV), and to another sort of outcome in 3. On bare oxides alone, it found a lower one in 4 of 7. "], "members": [{"member": "MgF₂", "note": "F* + SiBr₄ → Br* + SiFBr₃. Once the gas had left, the ligand moved to another atom.", "r²SCAN+rVV10": -0.77, "HSE06-D3(BJ)": -0.92, "rev-vdW-DF2": -0.6, "RPBE": 0.25, "ωB97M-V": -0.76}, {"member": "ZnF₂", "note": "F* + SiBr₄ → Br* + SiFBr₃.", "r²SCAN+rVV10": -0.94, "HSE06-D3(BJ)": -0.92, "rev-vdW-DF2": -0.71, "RPBE": 0.36, "ωB97M-V": -0.86}], "agreement": {"margin": 0.03, "all methods but RPBE": {"on_each_member's_sign": {"agree": 2, "disagree": 0}, "on_each_pair's_order": {"agree": 0, "disagree": 0, "too_close_to_tell": 1}}, "all methods": {"on_each_member's_sign": {"agree": 0, "disagree": 2}, "on_each_pair's_order": {"agree": 0, "disagree": 1}}, "HSE06-D3(BJ) against r²SCAN+rVV10": {"on_each_member's_sign": {"agree": 2, "disagree": 0}, "on_each_pair's_order": {"agree": 0, "disagree": 0, "too_close_to_tell": 1}, "mean_difference": -0.065, "mean_absolute_difference_as_percent_of_the_mean_size": 9.9, "mean_absolute_difference_in_changes_between_members_as_percent_of_their_mean_size": 100.0}, "rev-vdW-DF2 against r²SCAN+rVV10": {"on_each_member's_sign": {"agree": 2, "disagree": 0}, "on_each_pair's_order": {"agree": 1, "disagree": 0}, "mean_difference": 0.2, "mean_absolute_difference_as_percent_of_the_mean_size": 23.4, "mean_absolute_difference_in_changes_between_members_as_percent_of_their_mean_size": 35.3}, "ωB97M-V against r²SCAN+rVV10": {"on_each_member's_sign": {"agree": 2, "disagree": 0}, "on_each_pair's_order": {"agree": 1, "disagree": 0}, "mean_difference": 0.045, "mean_absolute_difference_as_percent_of_the_mean_size": 5.3, "mean_absolute_difference_in_changes_between_members_as_percent_of_their_mean_size": 41.2}, "RPBE against r²SCAN+rVV10": {"on_each_member's_sign": {"agree": 0, "disagree": 2}, "on_each_pair's_order": {"agree": 0, "disagree": 1}, "mean_difference": 1.16, "mean_absolute_difference_as_percent_of_the_mean_size": 135.7, "mean_absolute_difference_in_changes_between_members_as_percent_of_their_mean_size": 164.7}}}, {"quantity": "the reaction energy, in eV", "methods_and_checks": ["A model of a step in thermal atomic layer etching. Materials and reagents are varied systematically, so this pair needn't be a known or workable etch. A star marks what is bound to the surface. Each gas is the one written molecule, though some would condense or form dimers, as those of Al and Ga do strongly. Plane-wave PAW DFT on slabs in the DFT code, with no zero-point terms. A learned potential proposed the structures, r²SCAN+rVV10 converged them, and any other method is a single point on those. This sort missed our check against the temperatures at which chlorosilanes begin to exchange Cl for F on fluoride powders, which tests only an order. Over 14 cases, the path's highest point over the free reagent in r²SCAN+rVV10 put 16 of 22 like pairs (73%) in the measured order, where the mark was 75% and chance gives 50%. No other reagent or sort of surface was tested. Si(CH₃)₄, which doesn't react, lay above SiCl₄ on 5 of the 5 fluorides that have both values, where the mark was 5 of 6. No single step's measured barrier was found. RPBE has no dispersion term, so can put a state that dispersion binds, as it does a large adsorbed molecule, far too high. The methods' agreement is therefore also counted without it. A search with twice the effort and another seed led DFT to a highest saddle or a product over 0.1 eV lower in 8 of 28 repeated cases (by up to 1.19 eV), and to another sort of outcome in 3. On bare oxides alone, it found a lower one in 4 of 7. "], "members": [{"member": "MgF₂", "note": "F* + SiBr₄ → Br* + SiFBr₃. Once the gas had left, the ligand moved to another atom. A first search with the ligand held on the reacting atom put it 0.6 eV higher in r²SCAN+rVV10.", "r²SCAN+rVV10": -0.16, "HSE06-D3(BJ)": -0.19, "rev-vdW-DF2": 0.0, "RPBE": 0.16, "ωB97M-V": -0.18}, {"member": "ZnF₂", "note": "F* + SiBr₄ → Br* + SiFBr₃.", "r²SCAN+rVV10": -0.96, "HSE06-D3(BJ)": -0.91, "rev-vdW-DF2": -0.92, "RPBE": -0.65, "ωB97M-V": -0.98}], "agreement": {"margin": 0.03, "all methods but RPBE": {"on_each_member's_sign": {"agree": 1, "disagree": 0, "too_close_to_tell": 1}, "on_each_pair's_order": {"agree": 1, "disagree": 0}}, "all methods": {"on_each_member's_sign": {"agree": 1, "disagree": 1}, "on_each_pair's_order": {"agree": 1, "disagree": 0}}, "HSE06-D3(BJ) against r²SCAN+rVV10": {"on_each_member's_sign": {"agree": 2, "disagree": 0}, "on_each_pair's_order": {"agree": 1, "disagree": 0}, "mean_difference": 0.01, "mean_absolute_difference_as_percent_of_the_mean_size": 7.1, "mean_absolute_difference_in_changes_between_members_as_percent_of_their_mean_size": 10.0}, "rev-vdW-DF2 against r²SCAN+rVV10": {"on_each_member's_sign": {"agree": 1, "disagree": 0, "too_close_to_tell": 1}, "on_each_pair's_order": {"agree": 1, "disagree": 0}, "mean_difference": 0.1, "mean_absolute_difference_as_percent_of_the_mean_size": 17.9, "mean_absolute_difference_in_changes_between_members_as_percent_of_their_mean_size": 15.0}, "ωB97M-V against r²SCAN+rVV10": {"on_each_member's_sign": {"agree": 2, "disagree": 0}, "on_each_pair's_order": {"agree": 1, "disagree": 0}, "mean_difference": -0.02, "mean_absolute_difference_as_percent_of_the_mean_size": 3.6, "mean_absolute_difference_in_changes_between_members_as_percent_of_their_mean_size": 0.0}, "RPBE against r²SCAN+rVV10": {"on_each_member's_sign": {"agree": 1, "disagree": 1}, "on_each_pair's_order": {"agree": 1, "disagree": 0}, "mean_difference": 0.315, "mean_absolute_difference_as_percent_of_the_mean_size": 56.2, "mean_absolute_difference_in_changes_between_members_as_percent_of_their_mean_size": 1.3}}}]}